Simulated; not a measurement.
{"formula": "HgCdTe2", "space_group": "Cm", "property": "point defect", "of": {"defect": "Te vacancy", "site": ["Te", "2a", 0.4376, 0, 0.812]}, "method": {"name": "HSE06 supercell at one k-point, with the atoms held where r²SCAN+rVV10 left them after a search in PBEsol, and corrected for its size", "program": "VASP 6.6.1, with our DFT code for the band gap and the permittivities, and pydefect 0.10.1 for the correction", "known_error": "Seven anion vacancies' levels were 0.5 eV from measured ones on average."}, "notes": ["Only the nearest neighbours are listed, so longer bonds may be left out.", "The remaining notes are on the crystal's structure and ground state.", "The ground state's two gaps alone don't show whether spin–orbit coupling has inverted the bands.", "With spin–orbit coupling a gap in r²SCAN+rVV10 is usually too narrow, unless the bands are inverted, so it needn't be nearer the real one than the gap without."], "caution": "Some of these results are doubtful; see the notes after them.", "values": {"host_band_gap_eV": 0.73, "stable_charges": [2, 0], "further_charges_may_be_stable": true, "transition_levels": [{"charges": "+2/0", "above_valence_band_eV": 0.65, "below_conduction_band_eV": 0.07}]}, "structure": {"cell": {"a": 15.299, "b": 4.614, "c": 7.979, "beta": 100.05}, "sites": [["Hg", "2a", 0, 0, 0], ["Hg", "2a", 0.25, 0, 0.7497], ["Cd", "2a", 0.5001, 0, 0.4996], ["Cd", "2a", 0.7501, 0, 0.2491], ["Te", "2a", 0.1878, 0, 0.0629], ["Te", "2a", 0.4376, 0, 0.812], ["Te", "2a", 0.6872, 0, 0.5613], ["Te", "2a", 0.9374, 0, 0.3134]], "relaxed_in": "r²SCAN+rVV10", "starting_structure": "a calculated one from the Alexandria database"}, "ground_state": {"method": "r²SCAN+rVV10", "program": "our DFT code", "energy_above_hull_meV_per_atom": 5, "magnetic_order": "none"}, "notes_on_the_results": {"notes": ["Charges from +2 to 0 were calculated, in a supercell of 48 atoms whose images lie 12.2 Å apart. There, at one mean-value k-point, away from Γ, VASP relaxed ten defect structures with PBEsol, and then, with r²SCAN+rVV10, the best at each charge that the defect held. A relaxation stops, often at its first step in the second functional, once it is predicted to gain under 4 meV more in the first or 8 meV in the second, and that gain is counted. One that runs out of steps may have up to 50 meV left. The size correction (after Kumagai and Oba) uses a static permittivity taken as 13.8 to 15.3 by axis. In our DFT code's perturbation theory with r²SCAN a polar vibration is too near zero in frequency to fix the permittivity, and that vibration is taken as real and very soft. That functional gives this crystal a direct gap of only 0.35 eV, so the permittivity is a rough one, from a coarse k-mesh that avoids the points of high symmetry. Of three sites it is on the one that is lowest at a charge of +2, by 0.12 and 0.29 eV in PBEsol. Its other charges were started only there, and on another site its levels may differ. Of the four sites that Te has, only three were calculated.", "VASP then ran HSE06 on two of the defect's structures and on the perfect cell, with the atoms held. Those are the states that were stable in r²SCAN or might become so, and the hybrid hasn't tested any other charge. The valence-band top is the perfect cell's highest level, moved by r²SCAN's step from its k-point to the true top, and the gap of 0.7 eV is HSE06's by our DFT code. These values leave out spin–orbit coupling, which narrows the ground state's gap by 0.25 eV.", "As the Fermi level rises through the gap, the defect's charge goes from +2 to 0. (+2/0) lies 0.65 eV above the valence-band top and 0.07 eV below the conduction-band bottom. It takes more than one electron at once, but there the charge +1 lies 0.06 eV higher by a hydrogen-like estimate, so near that a negative U isn't shown. No negative state was found to be stable in the gap.", "Counting from the valence-band top, the study from r²SCAN+rVV10's energies, in the same gap, has (+2/0) at 0.39 eV.", "At a charge of +2, its nearest Cd (at first 2.82 Å away) moves about 0.65 Å outwards, and its 3 nearest Hg (at first 2.83 Å away) move about 0.7 Å outwards. At a charge of 0, one Hg atom nearby moves 1.8 Å towards the site, and then has 1 Cd at 2.86 Å and 2 Te at 3.42 Å.", "No run was made at a negative charge, since the search stops where PBEsol shows no level of the defect's own for more electrons, so such a state isn't ruled out.", "Another form of this crystal is 1 meV per atom lower, so this one may be unstable to a distortion that this supercell can't hold.", "The remaining notes are on the crystal's structure and ground state.", "In r²SCAN+rVV10, a gap as narrow as this crystal's is often half the real one, or less."]}, "run_times": {"this_property": ["Our DFT code, r²SCAN single point, 2 runs (8 atoms): 9 s (36 k-points) and 19 s (128 k-points) on 4 vCPUs (AMD EPYC).", "Our DFT code, r²SCAN single point with band energies (8 atoms, 80 k-points, bands at 141 k-points): 17 s on 16 vCPUs (AMD EPYC).", "Our DFT code, r²SCAN single point with band energies, 3 runs (8 atoms, 80 k-points): from 10 s (bands at 5 k-points) to 19 s (bands at 4 k-points) on 4 vCPUs (AMD EPYC), summing to 39 s.", "Our DFT code, HSE06 single point (8 atoms, 64 k-points): 2.7 min on 16 vCPUs (AMD EPYC).", "Our DFT code, r²SCAN DFPT permittivity and Born charges with their ground state (8 atoms, 36 k-points): 2.2 min on 16 vCPUs (AMD EPYC).", "Our DFT code, r²SCAN DFPT Γ-point phonons with their ground state (8 atoms, 36 k-points): 10 min on 16 vCPUs (AMD EPYC).", "pydefect, finite-size charge corrections, 9 runs: 2 to 3 s each on 4 vCPUs, summing to 23 s.", "Its runs, timed or not, include those on the perfect crystal, and the semilocal search for the defect's structures."]}}